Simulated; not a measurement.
{"formula": "Ti(TeO3)2", "space_group": "P2_1/c", "property": "Seebeck coefficient against doping and temperature", "of": {"carriers": "electrons"}, "method": {"name": "Boltzmann equation at a constant relaxation time, on r²SCAN's bands with spin–orbit coupling", "program": "The DFT code and BoltzTraP2 26.3.1", "known_error": "In our only tests with gaps over 1 eV in r²SCAN, on three oxides and TiCoSb, whose gaps reach 2.2 eV, it fell short of all 14 measured coefficients, typically by a third. Our checks add no k-points between the lines that a note describes, so a value can occasionally be off by several times what they show, above all where many bands cross near an edge, as in a supercell."}, "notes": ["Each mass is that of one parabolic band with as many electrons and the same conductivity or Seebeck coefficient.", "The values without an axis are for grains of all orientations side by side. In so low a symmetry the axes are the conductivity's principal ones, which are found anew at each doping and temperature.", "While one sign of carrier conducts, the coefficient depends on how the relaxation time changes with energy, and not on its length. The second set of values has scattering in proportion to the density of states, which in doped crystals missed measurements by more, nearly always falling short, and sometimes had the wrong sign.", "Doping only moves the Fermi level in the static crystal's bands, which is crude at 10²¹ per cm³. Phonon drag and polarons are left out, and whether the crystal can be so doped or so heated isn't calculated.", "The remaining notes are on the crystal's structure and ground state.", "The gap in r²SCAN is typically 20 to 30% too narrow, by our tests."], "caution": "Some of these results are doubtful; see the notes after them.", "values": {"net_doping_per_cm3": [1e+18, 1e+19, 1e+20, 1e+21], "seebeck_coefficient_microvolt_per_K": {"300 K": [-530, -337, -186, -101], "600 K": [-703, -506, -316, -153], "900 K": [-768, -569, -373, -185]}, "seebeck_coefficient_with_scattering_by_density_of_states_microvolt_per_K": {"300 K": [-430, -235, -60, 6], "600 K": [-565, -368, -177, -33], "900 K": [-648, -450, -255, -81]}, "seebeck_coefficient_by_axis_microvolt_per_K": {"best conducting": {"300 K": [-539, -347, -198, -109], "600 K": [-715, -518, -327, -160], "900 K": [-774, -575, -378, -188]}, "second": {"300 K": [-530, -338, -187, -98], "600 K": [-701, -504, -314, -150], "900 K": [-765, -567, -370, -183]}, "third": {"300 K": [-508, -315, -156, -80], "600 K": [-673, -475, -287, -137], "900 K": [-752, -554, -358, -180]}}, "conductivity_over_relaxation_time_1e18_per_ohm_m_s": {"300 K": [0.025, 0.25, 2.1, 13], "600 K": [0.014, 0.14, 1.3, 10], "900 K": [0.0093, 0.093, 0.91, 7.8]}, "conductivity_over_relaxation_time_by_axis_1e18_per_ohm_m_s": {"best conducting": {"300 K": [0.032, 0.32, 2.8, 19], "600 K": [0.02, 0.2, 1.9, 16], "900 K": [0.014, 0.14, 1.4, 12]}, "second": {"300 K": [0.027, 0.26, 2.2, 14], "600 K": [0.015, 0.15, 1.4, 11], "900 K": [0.0098, 0.098, 0.96, 8.1]}, "third": {"300 K": [0.016, 0.15, 1.2, 5.3], "600 K": [0.0069, 0.069, 0.63, 4.2], "900 K": [0.0042, 0.042, 0.4, 3.2]}}, "fermi_level_above_the_conduction_band_bottom_eV": {"300 K": [-0.09, -0.03, 0.05, 0.15], "600 K": [-0.27, -0.15, -0.03, 0.11], "900 K": [-0.49, -0.32, -0.14, 0.06]}, "conductivity_mass_in_electron_masses": {"300 K": [1.1, 1.1, 1.3, 2.2], "600 K": [2.0, 2.0, 2.1, 2.8], "900 K": [3.0, 3.0, 3.1, 3.6]}, "seebeck_mass_in_electron_masses": {"300 K": [1.3, 1.4, 1.8, 3.7], "600 K": [2.5, 2.6, 2.7, 3.1], "900 K": [2.8, 2.8, 2.8, 2.8]}, "highest_power_factor_over_relaxation_time_1e10_W_per_m_K2_s": {"300 K": 13, "600 K": 24, "900 K": 27}, "doping_at_that_power_factor_per_cm3": {"300 K": 9e+20, "600 K": 9e+20, "900 K": 1e+21}, "seebeck_coefficient_at_that_power_factor_microvolt_per_K": {"300 K": -104, "600 K": -161, "900 K": -185}, "gap_of_these_bands_eV": 2.98}, "structure": {"cell": {"a": 4.878, "b": 8.441, "c": 7.135, "beta": 110.01}, "sites": [["Ti", "2a", 0, 0, 0], ["Te", "4e", 0.3959, 0.1486, 0.6835], ["O", "4e", 0.1092, 0.0655, 0.7733], ["O", "4e", 0.2851, 0.1379, 0.1847], ["O", "4e", 0.2999, 0.668, 0.5708]], "relaxed_in": "r²SCAN", "starting_structure": "a guess, made by putting other elements into another crystal's structure, and relaxing or resizing it with learned potentials"}, "ground_state": {"method": "r²SCAN", "program": "dft", "energy_above_hull_meV_per_atom": 25, "magnetic_order": "none"}, "notes_on_the_results": {"notes": ["The bands have a gap of 2.98 eV, against a gap of 2.99 eV without spin–orbit coupling.", "Within 0.3 eV of their bottom, the conduction bands have minima at Γ (one valley), at the zone-boundary point k = (0.5, 0.5, −0.5) (one valley, 0.08 eV higher), at the zone-boundary point k = (0.5, 0.5, 0) (one valley, 0.14 eV higher) and at the zone-boundary point k = (0.5, 0.5, −0.5) (one valley, 0.15 eV higher). Here k is in the reciprocal axes of the conventional cell. Valleys with a barrier of under 15 meV between them count as one. Where two bands cross, the interpolation can make the crossing look like a valley.", "The sums count the calculated bands' states within 1.2 eV of the band edges, with BoltzTraP2's limit on the Fermi function's argument (fd._FD_XMAX) set to 60. For the second set, our script finds the mean squared velocity at each energy in bins of 0.005 meV, on up to eight randomly shifted k-meshes.", "BoltzTraP2 interpolated the bands from 695 k-points that symmetry leaves distinct, and misses further points near the edges by about 1 meV. The crystal's lattice planes lie up to 8.4 Å apart, so each k-point near a band edge was put on a line of 12 across the zone, at right angles to those planes. As a check, the sums were repeated with lines of half as many, and with a Fourier series that is smoother from one line to the next, each time with other random shifts. That changes the given tables of Seebeck coefficients and conductivities by 2% or less, with a coefficient's size taken as at least 86 μV/K and at most 500.", "The highest power factor is sought among the dopings of 10¹⁷ to 10²¹ per cm³ that give the coefficient the carriers' own sign, and leave the Fermi level within 0.5 eV of the gap. At 900 K it is still rising at one of those limits."]}, "run_times": {"this_property": ["r²SCAN+SOC single point with band energies, 3 runs (18 atoms, 40 k-points): from 15 s (bands at 26 k-points) to 1.8 min (bands at 174 k-points) on 16 vCPUs, summing to 3.0 min.", "r²SCAN+SOC single point with band energies, 3 runs (18 atoms, 40 k-points): from 50 s (bands at 162 k-points) to 2.3 min (bands at 161 k-points) on 16 vCPUs (Intel Xeon), summing to 5.5 min.", "BoltzTraP2, band interpolation and Boltzmann transport, 3 runs (18 atoms, 18 bands): from 29 s (407 irreducible k-points) to 37 s (695 irreducible k-points) on 4 vCPUs (Intel Xeon), summing to 1.7 min.", "BoltzTraP2, band interpolation and search for valleys (18 atoms, 18 bands, 216 irreducible k-points): 4 s on 4 vCPUs (AMD EPYC).", "Together these used 2.4 vCPU-hours."]}}